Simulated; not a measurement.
{"formula": "La3YO6", "space_group": "Ia-3", "property": "barrier to an ion's migration", "of": {"ion": "O", "charge": -2, "mechanism": "interstitial", "path": "the easiest"}, "method": {"name": "r²SCAN in a supercell, on paths from nudged elastic bands in the learned potential PET-MAD", "program": "The DFT code, with UPET 0.3.1 and ASE 3.30 for the paths", "known_error": "For insulators' own interstitials we have compared only four barriers with measurements, and plain r²SCAN was 0.2 to 0.4 eV too low for F in three fluorites, and 0.06 for Ag in AgBr."}, "notes": ["The barrier is the least energy, above the lowest form of one isolated interstitial, at which the hops that were found join into an endless path. The energy to make the interstitial, its binding to other defects, and zero-point motion are left out.", "The potential's own values, the hops' lengths and the size corrections come from structures that the learned potential PET-MAD relaxed and DFT didn't. The potential was trained on r²SCAN, and has no notion of charge.", "Each energy has its own size correction, for the strain between the defect and its periodic copies, which the potential finds in a cell of 320 atoms.", "Fixed settings of the search for hops, unless a run says otherwise: BFGS relaxes the defect's forms to 0.015 eV/Å or for 150 steps, whichever comes first. A band starts with 5 to 9 images between its ends, and has springs of 1 eV/Å² and the improved tangent. FIRE moves it to 0.3 eV/Å or for 25 steps, and then, with its top image climbing and looser limits for the others, to 0.04 eV/Å or for 80 steps. A band that passes a resting place is split there. A top image that hasn't settled is then moved on its own, by BFGS. A hop is given up if its ends relax to other places, if over 0.12 eV/Å is left on its top image, or if an atom jumps over 2.2 Å between images. In a larger cell BFGS relaxes each form and saddle to 0.01 eV/Å or for 110 steps, with a saddle kept from moving along its band. Any band still running 120 minutes into the search is stopped, and so is any relaxation at 180 minutes.", "Fixed settings of DFT's correction of a hop: it takes up to 10 quasi-Newton steps, which start from the potential's force constants and move no atom over 0.2 Å. They end once the next is predicted to change the energy by under 0.02 eV, or 0.06 after the last that is allowed, and that change is added. A saddle whose first forces reach 0.15 eV/Å (rms) is also tested by a step off it, if any step is left.", "The remaining notes are on the crystal's structure and ground state.", "The gap in r²SCAN is typically 20 to 30% too narrow, by our tests."], "caution": "Some of these results are doubtful; see the notes after them.", "values": {"barrier_eV": 0.86, "path_crosses_the_crystal": "in all three directions", "hops_calculated_in_DFT": [{"between": "form A and form B", "atoms_move_by_Å": [2.59, 2.54], "saddle_above_the_lowest_form_eV": 0.86}], "neighbours_of_the_ion_that_moves_farthest": {"at_the_limiting_saddle": "1 Y at 2.09 Å and 1 La at 2.25 Å", "nearest_other_atom_there": "O at 2.84 Å", "nearest_Y_there_had_they_not_moved": "2.05 Å"}, "size_correction_in_the_barrier_eV": 0.04, "by_the_learned_potential_alone": {"barrier_eV": 0.86, "energies_along_the_limiting_hop_without_size_correction_eV": [0.0, 0.19, 0.37, 0.47, 0.65, 0.81, 0.65, 0.26, 0.12], "limiting_hop_bows_by_Å": 0.1}}, "structure": {"cell": {"a": 11.192}, "sites": [["La", "24d", 0.2815, 0, 0.25], ["Y", "8a", 0, 0, 0], ["O", "48e", 0.0954, 0.1343, 0.6266]], "relaxed_in": "r²SCAN", "starting_structure": "an ordered model of a disordered alloy, made by putting other elements into a structure from the Materials Project or the Crystallography Open Database and relaxing it with the learned potential PET-OMat"}, "ground_state": {"method": "r²SCAN", "program": "dft", "energy_above_hull_meV_per_atom": 23, "magnetic_order": "none"}, "notes_on_the_results": {"notes": ["The supercell has 80 atoms and repeats every 11.2 Å, with the crystal's lattice held. The interstitial is made by adding O²⁻, against a uniform background charge, so no polaron goes with it.", "As the potential relaxes it, without DFT, the interstitial can rest in several forms. Form A is at (0.14, 0.14, 0.14), with 1 Y at 2.29 Å and 3 La at 2.37 Å. Form B, which is 0.24 eV higher, is at (0.25, 0.25, 0.25), with 6 La at 2.61 to 2.68 Å and 6 O at 2.78 to 2.82 Å.", "On the potential's interstitial and saddle, r²SCAN found forces of 0.11 eV/Å (rms). Relaxing them in r²SCAN moved atoms by up to 0.07 Å. That took 1 step for the interstitial and 1 step for the saddle.", "In the supercell the potential has 0.81 eV for the saddle that limits its own easiest path, and on the same structures, with no atom moved, a second potential, PET-OMat, has 0.84 eV.", "The search follows a limited number of forms and hops, and can miss a lower path. Of 13 candidate hops, 7 were followed to a saddle, and 5 of those proved to be several hops in a row.", "The remaining notes are on the crystal's structure and ground state.", "Another structure of this formula, one built by analogy in space group R-3, lies 20 meV per atom below the crystal."]}, "run_times": {"this_property": ["The learned potential PET-MAD, relaxations and nudged elastic bands for an interstitial's hops (81 atoms, at least 7 paths, minima and saddles relaxed again with 321 atoms): 12 min on 16 vCPUs (AMD EPYC).", "The learned potential PET-MAD, finite-difference Hessian to precondition DFT's steps, 2 runs (81 atoms): 1.7 to 1.8 min each on 4 vCPUs (AMD EPYC).", "r²SCAN single point, 4 runs (81 atoms, 1 k-point, charged cell): 42 to 58 s each on 4 vCPUs, summing to 3.3 min.", "Together these used 3.8 vCPU-hours."]}}